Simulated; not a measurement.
{"formula": "SnMoO2", "space_group": "C2/m", "property": "magnetic ground state among collinear orders", "method": {"name": "r²SCAN+rVV10", "program": "dft", "known_error": "On oxides and halides that come out as metals without a U in our tests, it told rightly whether a magnet has a net moment or is an antiferromagnet in 25 of 44, and gave moments to 32 of 38 that have no magnetic order. Its competing phases and elements may have used any of our builds. Put on one zero, their energies agreed within 0.13 meV per atom in nine of ten, but about one magnetic run in fifty ended in another state."}, "notes": ["The moments are spins alone, and a site's is that within a sphere whose radius is about 0.4 of its atom's shortest bond. That holds only a third to three quarters of a 4d or 5d ion's spin.", "The values with spin–orbit coupling rest on a further run, with no atom moved and the spins started along c. All the others leave it out.", "Without a U, r²SCAN+rVV10 can turn an insulating oxide or halide with moments into a metal.", "r²SCAN+rVV10 can give a metal moments that are too large, or that the real one lacks, and can choose the wrong order."], "caution": "Some of these results are doubtful; see the notes after them.", "values": {"magnetic_order": "antiferromagnetic", "kind_of_order_is_decided_in_this_method": true, "net_moment_μB_per_formula_unit": 0.0, "site_moments_μB": {"Mo": [1.51, -1.51], "O": [0.03, -0.03]}, "with_spin_orbit": {"sizes_of_spin_moments_μB": {"Mo": 1.5}}, "without_it_on_the_same_k_points": {"sizes_of_spin_moments_μB": {"Mo": 1.51}}, "list_of_orders": [{"order": "spins opposed in all of the Mo–Mo pairs at 3.05 Å and none at 6.99 Å", "energy_meV_per_magnetic_atom": -427}, {"order": "the ground state's order (spins opposed in all of the Mo–Mo pairs at 3.05 Å and all at 6.99 Å)", "energy_meV_per_magnetic_atom": -425}, {"order": "spins opposed in half of the Mo–Mo pairs at 3.05 Å and all at 6.99 Å", "energy_meV_per_magnetic_atom": -256}, {"order": "spins opposed in none of the Mo–Mo pairs at 3.05 Å and all at 6.99 Å (1.1 μB on Mo)", "energy_meV_per_magnetic_atom": -0.5}, {"order": "parallel spins (1.1 μB on Mo)", "energy_meV_per_magnetic_atom": 0}]}, "structure": {"cell": {"a": 5.156, "b": 3.276, "c": 6.995, "beta": 102.17}, "sites": [["Sn", "2a", 0, 0, 0], ["Mo", "2d", 0, 0.5, 0.5], ["O", "4i", 0.1025, 0, 0.3363]], "relaxed_in": "r²SCAN+rVV10", "starting_structure": "a calculated one from the Alexandria database"}, "ground_state": {"method": "r²SCAN+rVV10", "program": "dft", "energy_above_hull_meV_per_atom": 242}, "notes_on_the_results": {"notes": ["By their coarse meshes of k-points, the list's energies can be several meV off.", "The crystal's relaxation began in space group P3m1 with 4 atoms in the primitive cell, and didn't keep that symmetry.", "Spins are opposed in all of the Mo–Mo pairs at 3.05 Å and in none at 3.28 Å.", "This is the lowest state found from 24 collinear starts. The list's distances and energies, per Mo, are from rougher runs with fewer k-points, on one structure close to the final one. With the two compared states relaxed and with the full k-points, this state lies 351 meV per Mo below parallel spins. The order that is lowest in the list ends 0.5 meV per Mo above this one."]}}